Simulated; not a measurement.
{"formula": "CaCo2SiAs", "space_group": "I4mm", "property": "electric field gradients and quadrupole couplings", "method": {"name": "r²SCAN", "program": "dft", "known_error": "In our tests on 74 crystals, none a known magnet or with a U, 83 quadrupole couplings lay typically 10% from the measured ones, but small ones can be far off, and in four salts with nearly degenerate d orbitals Fe's Mössbauer splittings were mostly 1.6 to 3 times too large."}, "notes": ["The gradients are for atoms at rest. Vzz is the tensor's principal value of largest size. A coupling is the size of eQVzz/h, for the isotope's tabulated quadrupole moment Q (Stone, IAEA, INDC(NDS)-0833, 2021).", "The gradients are those of the magnetic state, whose order, uneven filling of the orbitals or slight distortion can give a site a gradient or an asymmetry that the structure's symmetry forbids. Where it makes a site's atoms differ, the largest is given. An NQR line leaves out the hyperfine field of that order, which would split it.", "The remaining notes are on the crystal's structure and ground state.", "r²SCAN puts the magnetic metals Cr, Fe and Co too low in energy beside many of their compounds, so one that has been made can seem unstable, most of all where that element is among its competing phases.", "r²SCAN can give a metal moments that are too large, or that the real one lacks, and can choose the wrong order."], "caution": "Some of these results are doubtful; see the notes after them.", "values": {"sites": {"Ca": {"Vzz_1e21_V_per_m2": -1.28, "asymmetry": 0.2, "isotope": "43Ca", "quadrupole_coupling_size_MHz": 1.26, "highest_NQR_line_MHz": 0.27}, "Co": {"Vzz_1e21_V_per_m2": -2.58, "asymmetry": 0.93, "isotope": "59Co", "quadrupole_coupling_size_MHz": 26.3, "highest_NQR_line_MHz": 5.1}, "Si": {"Vzz_1e21_V_per_m2": 4.61, "asymmetry": 0.11}, "As": {"Vzz_1e21_V_per_m2": 8.41, "asymmetry": 0.01, "Vzz_axis": "along c", "isotope": "75As", "quadrupole_coupling_size_MHz": 63.2, "highest_NQR_line_MHz": 31.6}}}, "structure": {"cell": {"a": 3.928, "c": 9.964}, "sites": [["Ca", "2a", 0, 0, 0], ["Co", "4b", 0, 0.5, 0.2463], ["Si", "2a", 0, 0, 0.6367], ["As", "2a", 0, 0, 0.3709]], "relaxed_in": "r²SCAN", "starting_structure": "a calculated one from the Open Quantum Materials Database"}, "ground_state": {"method": "r²SCAN", "program": "dft", "energy_above_hull_meV_per_atom": 122, "magnetic_order": "antiferromagnetic"}, "notes_on_the_results": {"notes": ["By Löwdin's projections, As's p orbital along the axis of Vzz holds 1.18 electrons, and the two across it 1.33 each on average. These counts move charge from anions to cations, so they compare only between sites with like neighbours, and to about 0.03 electron. In our tests an imbalance of under 0.2 electron followed the gradient poorly.", "At Ca, Co and Si, a coarser mesh of k-points may change the gradient by up to a quarter, or by 0.04 × 10²¹ V/m² where it is small.", "Where the asymmetry is near 1, Vzz's sign and axis say little.", "The remaining notes are on the crystal's structure and ground state.", "In its magnetic order, a distortion strains the crystal by up to 1.1%, which is averaged out in the structure that is given."]}, "run_times": {"this_property": ["r²SCAN single point with electric field gradients, 2 runs (10 atoms, spin-polarised): 76 s (1,344 k-points) and 3.4 min (2,640 k-points) on 16 vCPUs (AMD EPYC).", "r²SCAN single point (10 atoms, 600 k-points, spin-polarised): 1.7 min on 16 vCPUs (Intel Xeon).", "Together these used 1.7 vCPU-hours."]}}